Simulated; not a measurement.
{"formula": "Ba3Mo2O7", "space_group": "I4/mmm", "property": "phonon spectrum", "method": {"name": "harmonic phonons by finite displacements in r²SCAN+U", "program": "The DFT code for the forces and phonopy 4.13 for the interpolation, with our own scripts for the force constants and sums", "known_error": "Our tests against measurement had no spectrum whose electrons changed their state."}, "notes": ["Those differ slightly, which adds to the error of any difference between the runs, and can by itself fail a check.", "Wavevectors q are in the reciprocal axes of the conventional cell.", "The remaining notes are on the crystal's structure and ground state.", "The gap in r²SCAN+U may be too narrow, but a U on Mo or W can also open a gap in a crystal that is really a metal.", "r²SCAN+U can choose the wrong magnetic order, or give one to a crystal that really has none."], "caution": "Some of these results are doubtful; see the notes after them.", "structure": {"cell": {"a": 4.136, "c": 21.061}, "sites": [["Ba", "2a", 0, 0, 0], ["Ba", "4e", 0, 0, 0.1825], ["Mo", "4e", 0, 0, 0.4058], ["O", "2b", 0, 0, 0.5], ["O", "4e", 0, 0, 0.311], ["O", "8g", 0, 0.5, 0.0945]], "relaxed_in": "r²SCAN+U (U = 2.7 eV on Mo)", "starting_structure": "a calculated one, made by putting other elements into a structure from the Materials Project or the Crystallography Open Database and relaxing it with the learned potential PET-OMat"}, "values": {"has_imaginary_modes": null, "highest_frequency_cm-1": null, "mean_frequency_cm-1": null, "zero_point_energy_meV_per_atom": null, "vibrational_entropy_J_per_K_mol_atoms": null, "isochoric_heat_capacity_J_per_K_mol_atoms": null}, "ground_state": {"method": "r²SCAN+U", "program": "dft", "energy_above_hull_meV_per_atom": 20, "magnetic_order": "antiferromagnetic", "kind_of_order_is_decided_in_this_method": false}, "notes_on_the_results": {"notes": ["The spectrum isn't settled, since shifts of the atoms by about 0.003 Å changed the energy or the moments by more than harmonic forces allow.", "So the following numbers, which the forces give all the same, don't count as values. They may be far off, and show neither that the crystal is stable nor that it would distort. They were found by frozen waves at 5 distinct wavevectors, interpolated by phonopy from a superlattice that is at least 8 Å across. Its magnetic state has less symmetry than its space group, as has any distortion that comes with it, which can split modes, and where it makes two kinds of one named point, the softer is listed. The lowest mode is 755i cm⁻¹ at q = (1/2, 1/2, 0).", "At Γ the optical modes are at 71, 71, 89, 89, 104, 134, 139, 139, 139 (×2), 148, 214, 235, 235, 240, 240, 312, 319, 319, 321, 326, 333 (×2), 376 (×2), 392, 430, 483, 483, 499, 499, 539 and 594 cm⁻¹. The whole spectrum's top is 1121 cm⁻¹.", "On the zone's boundary, where a wave doubles the cell, the lowest mode at each point is 755i cm⁻¹ at q = (1/2, 1/2, 0), 537i cm⁻¹ at q = (1/2, 0, 1/2) and 34 cm⁻¹ at q = (0, 0, 1).", "With every imaginary mode, which is 7.5% of all, taken as a real one of the same size, the sums over the zone give a mean frequency of 297 cm⁻¹, a zero-point energy of 55.2 meV per atom, and at 298 K an entropy of 24.3 and a heat capacity of 20.5 J/(K·mol of atoms).", "The remaining notes are on the crystal's structure and ground state.", "The crystal lies 20 meV per atom above another structure of this formula, one built by analogy in space group I4/mmm too, with much the same sites.", "The magnetic order is undecided, since a last start reached a state below the one that is given, and no other orders were tried there.", "Against the structure on which the magnetic orders were first compared, the lowest one's relaxation strains the crystal by up to 2.8% and shifts atoms by up to 0.06 Å.", "Relaxed from bonds that are long and short in turn from ion to ion, which the starting structure's symmetry forbids, the crystal reaches a state with opposed spins that lies 44 meV per Mo below the state that is given, with a gap of about 0.8 eV. That shifts atoms by up to 0.06 Å, and the gain includes any tilts or other moves that come with it. So it would distort, and the values are the undistorted crystal's."]}, "run_times": {"this_property": ["r²SCAN+U single point, 26 runs (spin-polarised): from 20 s (24 atoms, 160 k-points) to 10 min (48 atoms, 80 k-points) on 16 vCPUs (AMD EPYC), summing to 82 min.", "r²SCAN+U single point, 23 runs (spin-polarised): from 2.9 min (24 atoms, 160 k-points) to 25 min (48 atoms, 80 k-points) on 16 vCPUs (AMD EPYC), summing to 5.5 h.", "r²SCAN+U single point, 5 runs (spin-polarised): from 4.0 min (24 atoms, 160 k-points) to 21 min (48 atoms, 80 k-points) on 32 vCPUs, summing to 60 min.", "PBEsol+U single point, 6 runs (24 atoms, spin-polarised): from 18 s to 36 s (both of those: 32 k-points) on 4 vCPUs (AMD EPYC), summing to 2.5 min.", "PBEsol+U search for the lowest filling of the orbitals, 3 runs (24 atoms, 15 k-points, spin-polarised, light settings): 20 s to 3.0 min each on 4 vCPUs (AMD EPYC), summing to 6.2 min.", "PBEsol+U relaxation, 4 runs (24 atoms, spin-polarised): from 11 s (32 k-points, 2 steps) to 37 s (128 k-points, 2 steps) on 16 vCPUs (AMD EPYC), summing to 85 s.", "PBEsol+U single point with band energies, 2 runs (24 atoms, 128 k-points, spin-polarised): 30 s (bands at 22 k-points) and 49 s (bands at 50 k-points) on 16 vCPUs (AMD EPYC).", "PBEsol+U DFPT permittivity and Born charges with their ground state (24 atoms, 64 k-points, 256-point k-mesh for the field's response in a reduced basis, spin-polarised): 7.4 min on 16 vCPUs (AMD EPYC).", "phonopy, phonon spectrum and thermal properties from given force constants (12 atoms): 2 s on 4 vCPUs (Intel Xeon).", "Together these used 146 vCPU-hours."]}}